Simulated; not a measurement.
{"formula": "SiS2", "space_group": "P2_1/c", "property": "point defect", "of": {"defect": "B on Si's site", "site": ["Si", "4e", 0.0591, 0.1406, 0.3365]}, "method": {"name": "DD-RSH-CAM supercell at one k-point, with the atoms held where r²SCAN left them after a search in PBEsol, and corrected for its size", "program": "VASP 6.6.1, with our DFT code for the band gap and the permittivities, and pydefect 0.10.1 for the correction", "known_error": "Four deep acceptors' levels were 0.4 to 1.2 eV deeper than measured."}, "notes": ["Charges from +1 to −1 were calculated, in a supercell of 72 atoms whose images lie 10.5 Å apart. There, at one mean-value k-point, away from Γ, VASP relaxed twelve defect structures with PBEsol, and then, with r²SCAN, the best at each charge that the defect held. A relaxation stops, often at its first step in the second functional, once it is predicted to gain under 4 meV more in the first or 8 meV in the second, and that gain is counted. One that runs out of steps may have up to 50 meV left. The size correction (after Kumagai and Oba) uses a static permittivity of 5.5 to 6.4 by axis. Of three sites it is on the one that is lowest at a charge of −1, by 0.04 and 0.04 eV in PBEsol. Its other charges were started only there, and on another site its levels may differ.", "Each charge's spin was chosen at a k-point that splits degenerate levels, and in PBEsol unless another came close there, so a higher one may be the true one. Only the nearest neighbours are listed, so longer bonds may be left out.", "The remaining notes are on the crystal's structure and ground state.", "The gap in r²SCAN is typically 20 to 30% too narrow, by our tests."], "caution": "Some of these results are doubtful; see the notes after them.", "structure": {"cell": {"a": 7.39, "b": 7.52, "c": 15.081, "beta": 101.89}, "sites": [["Si", "4e", 0.0591, 0.1406, 0.3365], ["Si", "4e", 0.1966, 0.1294, 0.6645], ["Si", "4e", 0.3653, 0.1295, 0.0009], ["S", "4e", 0.0863, 0.611, 0.9036], ["S", "4e", 0.0894, 0.1276, 0.921], ["S", "4e", 0.2242, 0.6228, 0.2308], ["S", "4e", 0.2554, 0.1409, 0.2495], ["S", "4e", 0.4054, 0.1372, 0.5843], ["S", "4e", 0.4143, 0.6184, 0.5713]], "relaxed_in": "r²SCAN", "starting_structure": "a calculated one from the Materials Project"}, "values": {"host_band_gap_eV": 4.68, "stable_charges": null, "transition_levels": [{"charges": "+1/0", "above_valence_band_eV": null, "below_conduction_band_eV": null}, {"charges": "0/-1", "above_valence_band_eV": 1.5, "below_conduction_band_eV": 3.19}]}, "ground_state": {"method": "r²SCAN", "program": "our DFT code", "energy_above_hull_meV_per_atom": 18, "magnetic_order": "none"}, "notes_on_the_results": {"notes": ["VASP then ran DD-RSH-CAM on three of the defect's structures and on the perfect cell, with the atoms held. Those are the states that were stable in r²SCAN or might become so, and the hybrid hasn't tested any other charge. The valence-band top is the perfect cell's highest level, moved by r²SCAN's step from its k-point to the true top, and the gap of 4.7 eV is DD-RSH-CAM's by our DFT code. DD-RSH-CAM's share of exact exchange falls from 100% at short range to 22% at long range, which is the inverse of the crystal's electronic permittivity, and is half way between at 0.4 Å.", "The study in r²SCAN has these doubts. At a charge of +1, but for the move of the valence-band top to HSE06's, holes are bound hardly more deeply than in the perfect crystal, if at all, and may lie on the host. So that charge isn't counted. Whether a charge more positive than 0 is stable isn't known, since that turns on an energy that this method can't give. The hybrid ran only on its structures, so a level beside a charge of +1 isn't settled here either.", "As the Fermi level rises through the gap, the defect's charge seems to go from +1 to 0, then −1. (+1/0) isn't settled, and came out 0.48 eV above the valence-band top and 4.20 eV below the conduction-band bottom. (0/−1) lies 1.50 eV above the valence-band top and 3.19 eV below the conduction-band bottom.", "Counting from the valence-band top, the study from r²SCAN's energies, in HSE06's gap of 3.9 eV, has (+1/0) at 0.32 eV; (0/−1) at 1.16 eV. That puts (+1/0) 3.54 eV and (0/−1) 2.70 eV below HSE06's conduction-band bottom. Not all of that study's levels are settled.", "At a charge of −1, it has 4 S at 1.94 Å, where Si had 4 S at 2.14 Å. At a charge of 0, with one unpaired electron and 85% of the atoms' spin on two S, it has 4 S at 1.90 to 1.95 Å, where Si had 4 S at 2.14 Å. At a charge of +1, with two unpaired electrons and 73% of the atoms' spin on three S, it has 4 S at 1.90 to 1.97 Å, where Si had 4 S at 2.14 Å.", "At a charge of +1, DD-RSH-CAM leaves a force of 0.9 eV/Å, net of any in the perfect cell, on an atom, so that state might gain up to some tenths of an eV by relaxing.", "The remaining notes are on the crystal's structure and ground state.", "The crystal lies 18 meV per atom above another structure of this formula, one built by analogy with a form of GeS₂, in space group P2_1/c too, whose strongest bonds, judged by their lengths, form layers.", "Another structure of this formula, a measured one (COD 1010272) in space group Ibam, whose strongest bonds, judged by their lengths, form chains, lies 16 meV per atom below the crystal."]}, "run_times": {"this_property": ["Our DFT code, r²SCAN DFPT permittivity and Born charges with their ground state (36 atoms, 12 k-points, further k-points of its own for the field's response): 52 s on 16 vCPUs (AMD EPYC).", "Our DFT code, RPA@r²SCAN dielectric matrix at one q-point with its ground state (36 atoms, 2 k-points, 3,421 empty bands, 100 eV screening cutoff): 7.5 min on 16 vCPUs (Intel Xeon).", "Our DFT code, DD-RSH-CAM single point (36 atoms, 9 k-points): 88 s on 32 vCPUs (AMD EPYC).", "Our DFT code, DD-RSH-CAM's screened stand-in single point with band energies (36 atoms, 9 k-points, bands at 1 k-point): 2.0 min on 32 vCPUs (AMD EPYC).", "Our DFT code, r²SCAN single point (36 atoms, 12 k-points): 10 s on 4 vCPUs (AMD EPYC).", "Our DFT code, HSE06 single point with band energies (36 atoms, 9 k-points, bands at 1 k-point): 1.7 min on 32 vCPUs (AMD EPYC).", "Our DFT code, r²SCAN single point with band energies (36 atoms, 24 k-points, bands at 4 k-points): 14 s on 16 vCPUs (AMD EPYC).", "Our DFT code, r²SCAN DFPT Γ-point phonons, permittivity and Born charges with their ground state (36 atoms, 12 k-points, further k-points of its own for the field's response): 2.0 min on 16 vCPUs (AMD EPYC).", "pydefect, finite-size charge corrections, 13 runs: 2 to 4 s each on 4 vCPUs (AMD EPYC), summing to 30 s.", "Its runs, timed or not, include those on the perfect crystal, and the semilocal search for the defect's structures."]}}